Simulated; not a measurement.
{"formula": "LiYF4", "space_group": "I4_1/a", "property": "the elastic constants, and the bulk, shear and Young's moduli", "method": {"name": "small strains, starting from the crystal as relaxed in optB86b-vdW", "program": "VASP 6.6.1", "run_in": "optB86b-vdW", "as_run": ["These runs relaxed the crystal again, and strained it, with the PAW file Y_sv.", "VASP strained the relaxed crystal, in optB86b-vdW."], "in_general": "The cell is strained slightly along each independent direction, its atoms are relaxed, and the elastic constants are read from the stresses, in the ground state's own method and magnetic order. The moduli are Hill's means for a dense polycrystal at 0 K. They say how a perfect crystal gives at first, and nothing of when it yields or breaks. Our DFT code, VASP or ABINIT gives the forces and stresses, and our own scripts fit the constants to them. Outside our DFT code they also relax the atoms, and they correct VASP's stress for its cutoff."}, "notes": ["VASP strained the relaxed crystal, in optB86b-vdW."], "values": {"bulk_modulus_in_GPa": 84, "shear_modulus_in_GPa": 32, "Young's_modulus_in_GPa": 86}, "structure": {"origin_choice": 2, "cell": {"a": 5.178, "c": 10.756}, "sites": [["Li", "4a", 0, 0.25, 0.125], ["Y", "4b", 0, 0.25, 0.625], ["F", "16f", 0.165, 0.0305, 0.7938]], "relaxed_in": "optB86b-vdW", "starting_structure": "a measured one from the Crystallography Open Database"}, "notes_on_the_results": {"notes": ["Elastic constants in GPa (atoms relaxed under strains of about 1%, x along a and y in the plane of a and b): C₁₁ = 122, C₁₂ = 54.8, C₁₃ = 61.5, C₃₃ = 163, C₄₄ = 38.6, C₆₆ = 22.4, C₁₆ = 12.2.", "A polycrystal, by Hill's mean: bulk modulus 83.7 GPa, shear modulus 32.4 GPa, Young's modulus 86.2 GPa, Poisson's ratio 0.33.", "These runs relaxed the crystal again, and strained it, with the PAW file Y_sv. The structure given here is from a relaxation with Y_sv_GW, and its volume is within 0.1% of theirs."]}, "run_times": {"this_calculation": ["VASP, optB86b-vdW single point for the elastic constants, 2 runs (12 atoms): 39 s (32 k-points, spin-polarised, light settings) and 46 s (128 k-points) on 16 vCPUs (AMD EPYC).", "VASP, optB86b-vdW relaxation for the elastic constants (12 atoms, 32 k-points, 3 steps): 88 s on 16 vCPUs (AMD EPYC).", "The learned potential PET-OMat, finite-difference Hessian to precondition DFT's relaxation for the elastic constants, 5 runs (12 atoms): 14 to 17 s each on 4 vCPUs (AMD EPYC), summing to 76 s.", "VASP, optB86b-vdW relaxation in a fixed cell for the elastic constants, 5 runs (12 atoms, 128 k-points): from 74 s (2 steps) to 7.6 min (3 steps) on 16 vCPUs (AMD EPYC), summing to 21 min.", "Together these used 6.6 vCPU-hours."]}}